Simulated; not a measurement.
{"material": "amorphous SiO₂/largely crystalline HfO₂ with an oxide layer of 75% Nb and 25% Sc", "family": "dipole layers between amorphous silica and largely crystalline hafnia", "design": {"dopant": "Sc", "codopant": "Nb", "share": 75}, "added_cations_1e14_per_cm2": {"Nb": 5.44, "Sc": 1.81}, "method": "Learned potentials made this structure. NEP89 quenched the two films, and PET-MAD relaxed them, and then, with every mass set to 25 u, melted the middle of the stack at 5000 K, held it at 3200 K for 4.5 ps, cooled it to 1400 K in 9 ps and then to 100 K, and relaxed it. r²SCAN at 500 eV (PAW, Γ point, dipole correction) then relaxed it for up to 12 steps, towards 0.12 eV/Å. Atoms tagged 0 stayed where the potentials put them, and those tagged 2 moved as one body. The undoped stacks' and crystalline oxides' values were calculated beforehand in the DFT code, with the same PAW files. A threshold shift is the vacuum step of a blank, which is the same stack with a layer of HfO₂, less this stack's.", "check_against_measurements": "This method missed its check: for six elements, differences between mean shifts were 0.32 V off, where 0.25 was allowed and predicting no change gives 0.44. That supports a large change's direction, and not its size. The other quantities are unchecked. No measured shift was compared for Nb. Measured with Sc alone, in other stacks: −0.05 V for a whole film of its oxide, with fixed charge taken out (Adachi et al., ECS Transactions 11(4), 157, 2007).", "limits": "There is no silicon channel, gate metal or fixed charge, and the layer was put at the interface by hand. The potentials have no explicit long-range electrostatics. PET-MAD's energies favour large dipoles more than r²SCAN's do, so it probably exaggerates differences between layers. The slab's free faces can set its gap. The melt's height is fixed by an assumed volume for each oxide, which the added thickness mostly repeats.", "note": "This is one small glass. Its step scatters from glass to glass by 0.6 to 1.2 V, depending on the layer, so only the mean of many is a prediction. A state's shares are as the DFT code divides it among the atoms, and another division would give other shares.", "zero_of_the_shifts": "The blank only adds HfO₂ to HfO₂, which should shift nothing, yet its vacuum step lies 0.26 ± 0.05 V from that of the stack with no layer, for an unknown cause. So the zero of these shifts is unsure by about that much, and those from the blank were mostly more negative than the measured ones. This layer's mean shift is negative from the blank and positive from the stack with no layer, so the calculation doesn't show which way it moves a threshold.", "threshold_shift_of_all_cells_V": {"mean": -0.205, "standard_error": 0.066, "cells": 126, "mean_from_the_stack_with_no_layer": 0.056}, "r2SCAN": {"vacuum_step_hafnia_less_silica_eV": -1.891, "slab_gap_eV": 3.518, "highest_filled_state_shares": {"Si": 0.04, "O": 0.94, "Hf": 0.0, "Nb": 0.01, "Sc": 0.01}, "lowest_empty_state_shares": {"Si": 0.0, "O": 0.28, "Hf": 0.02, "Nb": 0.69, "Sc": 0.01}, "threshold_shift_V": 0.29, "largest_force_left_eV_per_angstrom": 0.092, "dopants": {"Nb": {"effective_coordination_number": 4.13, "oxygen_bond_angstrom": 1.894, "share_of_its_oxygens_on_Si": 0.05, "share_of_its_oxygens_on_Hf": 0.43}, "Sc": {"effective_coordination_number": 5.28, "oxygen_bond_angstrom": 2.087, "share_of_its_oxygens_on_Si": 0.27, "share_of_its_oxygens_on_Hf": 0.27}}, "Si_O_Si_bridges": 46, "oxygens_on_one_Si": 4, "O_O_bonds": 0}, "structure_from_the_learned_potentials": {"cell_angstrom": [10.5, 10.5, 30.0], "elements": "Si Si Si Si O Si O O O O O O O O Si O Si O O O O Si Si O Si O Si Si O Si O Si O O Si O O Si Si O Si O O O Si O Si O O O O O O O O Si O O O Si O O O O O O Si O O O Si O O O O Hf Hf Hf O O Hf O Hf O Hf O O Hf O O Hf Hf O O Hf Hf O O Hf Hf O O O O Hf O O Hf O Hf O O Hf O O O O O O O Hf O O O O Hf Hf O O O O O Hf Hf O O O O O O O O Hf Hf O O O O Nb Sc Nb O O O Nb O O Nb O Sc O O O Nb Nb O O O O O", "tags": "10110101010010101001100110010000001010010001110011011111001011010101111012222222211112211112212111111122111221212121221211121121221112221212222211111111111111111111111111", "positions_angstrom": [[5.49, 0.061, 11.941], [0.029, 0.477, 6.467], [5.605, 3.04, 12.241], [1.386, 0.958, 10.105], [0.359, 4.674, 5.828], [9.516, 2.607, 11.254], [9.82, 3.483, 7.85], [8.87, 1.286, 11.993], [0.684, 6.24, 8.037], [6.954, 9.907, 12.156], [0.181, 1.954, 5.815], [3.672, 9.9, 8.119], [9.95, 7.543, 10.268], [10.15, 7.222, 5.839], [4.617, 3.953, 9.735], [7.643, 7.976, 5.917], [10.279, 6.211, 9.383], [6.54, 6.491, 7.715], [8.519, 3.264, 5.547], [5.128, 10.446, 10.335], [1.802, 8.778, 12.848], [5.299, 6.483, 8.727], [2.772, 0.63, 7.518], [4.205, 3.594, 13.037], [8.431, 10.259, 11.601], [7.267, 3.893, 7.769], [9.726, 9.904, 8.988], [3.422, 4.852, 12.188], [4.418, 3.445, 8.218], [9.18, 8.419, 6.343], [9.658, 9.838, 5.668], [4.358, 3.107, 6.648], [4.987, 6.878, 5.636], [2.139, 1.494, 8.746], [0.403, 5.106, 12.036], [1.559, 10.446, 6.675], [4.252, 9.786, 12.664], [0.732, 6.16, 6.407], [6.57, 6.749, 6.126], [5.231, 8.0, 9.302], [3.713, 6.039, 6.299], [9.44, 8.628, 7.962], [3.912, 6.239, 7.903], [5.412, 2.88, 10.625], [4.295, 9.291, 9.512], [1.882, 4.993, 12.673], [8.556, 4.02, 8.724], [9.779, 0.637, 7.912], [5.678, 1.491, 12.674], [7.755, 6.938, 11.822], [2.232, 6.563, 5.906], [0.372, 2.114, 10.524], [5.528, 5.31, 9.774], [9.354, 9.076, 12.241], [8.501, 3.165, 10.104], [9.244, 7.491, 11.77], [7.074, 5.351, 5.476], [8.817, 5.601, 9.047], [0.548, 5.236, 10.424], [9.993, 3.36, 6.238], [10.224, 6.476, 12.64], [2.3, 0.571, 11.403], [3.708, 4.437, 5.951], [0.628, 10.042, 9.774], [3.584, 1.677, 6.559], [9.965, 3.786, 12.289], [7.146, 3.866, 6.144], [3.303, 4.319, 10.624], [3.09, 8.789, 10.493], [8.48, 10.12, 9.985], [2.829, 9.591, 11.878], [5.812, 2.971, 5.914], [0.621, 2.899, 20.513], [0.723, 6.677, 24.471], [7.726, 6.676, 24.464], [4.226, 0.058, 22.993], [5.975, 2.722, 24.094], [7.725, 0.06, 22.995], [5.975, 4.193, 22.701], [9.478, 6.721, 22.508], [9.474, 2.722, 24.1], [9.434, 3.012, 18.522], [4.102, 9.603, 19.141], [4.267, 2.872, 20.648], [0.701, 9.608, 19.223], [5.976, 6.72, 22.508], [9.476, 4.193, 22.71], [4.291, 4.401, 19.193], [0.61, 10.339, 17.253], [4.17, 5.602, 20.824], [7.749, 9.513, 19.092], [7.726, 5.308, 22.991], [7.721, 3.87, 24.521], [0.774, 5.562, 20.75], [0.726, 5.31, 22.996], [7.671, 4.44, 19.249], [2.489, 5.849, 18.697], [7.732, 8.094, 20.605], [0.664, 4.391, 19.03], [2.459, 1.91, 20.421], [7.762, 2.932, 20.628], [2.501, 3.345, 18.917], [2.472, 1.473, 22.511], [2.474, 9.446, 22.71], [9.43, 1.77, 20.446], [0.665, 0.365, 20.852], [4.145, 8.114, 20.66], [0.723, 0.06, 22.997], [5.977, 1.47, 22.511], [5.94, 7.103, 20.424], [2.472, 6.724, 22.513], [6.71, 4.115, 12.622], [4.225, 5.308, 22.992], [6.073, 5.736, 18.967], [4.227, 6.675, 24.467], [0.969, 2.309, 16.597], [9.474, 9.444, 22.705], [4.226, 3.867, 24.519], [4.368, 0.356, 20.722], [5.976, 9.442, 22.704], [6.02, 1.764, 20.342], [7.666, 0.346, 20.808], [7.736, 5.582, 20.901], [0.725, 1.427, 24.472], [2.854, 4.693, 15.138], [9.492, 6.997, 20.405], [2.475, 2.722, 24.097], [5.708, 5.415, 14.824], [7.724, 9.118, 24.521], [0.722, 9.12, 24.522], [0.746, 8.105, 20.72], [2.41, 8.52, 18.843], [2.443, 7.031, 20.392], [2.474, 7.972, 24.098], [4.226, 9.117, 24.521], [0.725, 3.87, 24.524], [7.839, 9.067, 17.071], [7.725, 1.427, 24.47], [4.255, 10.375, 17.234], [4.224, 1.425, 24.466], [2.475, 4.194, 22.708], [9.475, 1.473, 22.514], [5.976, 7.97, 24.094], [9.474, 7.971, 24.094], [6.241, 2.968, 16.118], [2.144, 10.295, 15.096], [4.221, 4.866, 17.129], [9.375, 0.477, 18.896], [2.35, 5.7, 16.585], [2.459, 0.909, 16.766], [9.974, 1.429, 17.151], [1.986, 7.404, 15.775], [6.4, 0.746, 18.485], [5.89, 8.641, 18.98], [4.766, 4.05, 15.445], [2.428, 0.594, 18.929], [0.763, 4.971, 17.004], [5.638, 1.178, 16.643], [9.548, 8.444, 18.944], [6.352, 6.081, 12.932], [9.95, 9.024, 14.926], [3.981, 2.079, 16.04], [8.875, 0.987, 15.812], [7.985, 9.399, 15.308], [1.264, 8.816, 14.671], [7.261, 8.03, 14.485], [4.417, 6.096, 12.357], [9.383, 5.571, 18.94], [5.968, 3.244, 18.862], [6.389, 0.17, 15.331]]}, "structure_after_r2SCAN": {"cell_angstrom": [10.5, 10.5, 30.0], "elements": "Si Si Si Si O Si O O O O O O O O Si O Si O O O O Si Si O Si O Si Si O Si O Si O O Si O O Si Si O Si O O O Si O Si O O O O O O O O Si O O O Si O O O O O O Si O O O Si O O O O Hf Hf Hf O O Hf O Hf O Hf O O Hf O O Hf Hf O O Hf Hf O O Hf Hf O O O O Hf O O Hf O Hf O O Hf O O O O O O O Hf O O O O Hf Hf O O O O O Hf Hf O O O O O O O O Hf Hf O O O O Nb Sc Nb O O O Nb O O Nb O Sc O O O Nb Nb O O O O O", "tags": "10110101010010101001100110010000001010010001110011011111001011010101111012222222211112211112212111111122111221212121221211121121221112221212222211111111111111111111111111", "positions_angstrom": [[5.432, -0.023, 11.956], [0.029, 0.477, 6.467], [5.563, 2.964, 12.216], [1.39, 0.945, 10.105], [0.359, 4.674, 5.828], [9.511, 2.598, 11.261], [9.82, 3.483, 7.85], [8.848, 1.275, 11.989], [0.684, 6.24, 8.037], [6.931, 9.875, 12.189], [0.181, 1.954, 5.815], [3.672, 9.9, 8.119], [9.924, 7.532, 10.27], [10.15, 7.222, 5.839], [4.622, 3.951, 9.722], [7.643, 7.976, 5.917], [10.273, 6.213, 9.372], [6.54, 6.491, 7.715], [8.519, 3.264, 5.547], [5.124, 10.409, 10.345], [1.685, 8.603, 12.622], [5.299, 6.483, 8.727], [2.772, 0.63, 7.518], [4.112, 3.493, 12.962], [8.402, 10.248, 11.607], [7.267, 3.893, 7.769], [9.726, 9.904, 8.988], [3.404, 4.82, 12.142], [4.418, 3.445, 8.218], [9.18, 8.419, 6.343], [9.658, 9.838, 5.668], [4.358, 3.107, 6.648], [4.987, 6.878, 5.636], [2.139, 1.494, 8.746], [0.394, 5.106, 12.037], [1.559, 10.446, 6.675], [4.187, 9.674, 12.638], [0.732, 6.16, 6.407], [6.57, 6.749, 6.126], [5.264, 8.001, 9.289], [3.713, 6.039, 6.299], [9.44, 8.628, 7.962], [3.912, 6.239, 7.903], [5.394, 2.851, 10.602], [4.302, 9.271, 9.489], [1.881, 5.032, 12.642], [8.556, 4.02, 8.724], [9.779, 0.637, 7.912], [5.583, 1.42, 12.666], [7.743, 6.819, 11.824], [2.232, 6.563, 5.906], [0.375, 2.095, 10.553], [5.53, 5.304, 9.772], [9.302, 9.033, 12.242], [8.508, 3.169, 10.11], [9.187, 7.45, 11.743], [7.074, 5.351, 5.476], [8.817, 5.601, 9.047], [0.522, 5.242, 10.432], [9.993, 3.36, 6.238], [10.234, 6.504, 12.671], [2.304, 0.514, 11.386], [3.708, 4.437, 5.951], [0.623, 10.032, 9.773], [3.584, 1.677, 6.559], [9.968, 3.782, 12.302], [7.146, 3.866, 6.144], [3.29, 4.315, 10.582], [3.086, 8.735, 10.422], [8.477, 10.106, 9.994], [2.771, 9.49, 11.819], [5.812, 2.971, 5.914], [0.206, 2.614, 20.335], [0.3, 6.409, 24.283], [7.303, 6.408, 24.276], [3.803, -0.21, 22.806], [5.552, 2.454, 23.906], [7.302, -0.208, 22.807], [5.552, 3.925, 22.513], [9.054, 6.453, 22.32], [9.051, 2.454, 23.913], [9.062, 2.695, 18.312], [3.69, 9.306, 18.966], [3.844, 2.587, 20.472], [0.286, 9.308, 19.047], [5.554, 6.452, 22.32], [9.053, 3.925, 22.522], [3.871, 4.1, 19.018], [0.184, 10.039, 17.112], [3.746, 5.324, 20.636], [7.328, 9.214, 18.937], [7.303, 5.039, 22.803], [7.298, 3.602, 24.333], [0.356, 5.281, 20.574], [0.303, 5.041, 22.809], [7.249, 4.158, 19.057], [2.051, 5.536, 18.497], [7.316, 7.804, 20.438], [0.255, 4.092, 18.855], [2.048, 1.607, 20.224], [7.36, 2.646, 20.422], [2.083, 3.034, 18.733], [2.049, 1.205, 22.324], [2.051, 9.178, 22.522], [9.019, 1.483, 20.242], [0.254, 0.087, 20.654], [3.719, 7.834, 20.479], [0.3, -0.208, 22.809], [5.554, 1.202, 22.323], [5.516, 6.813, 20.237], [2.048, 6.456, 22.325], [6.675, 3.998, 12.658], [3.802, 5.04, 22.804], [5.651, 5.448, 18.779], [3.804, 6.406, 24.279], [0.564, 1.91, 16.3], [9.051, 9.176, 22.517], [3.803, 3.599, 24.332], [3.941, 0.074, 20.551], [5.553, 9.174, 22.516], [5.597, 1.481, 20.157], [7.241, 0.064, 20.624], [7.309, 5.298, 20.709], [0.302, 1.159, 24.284], [2.486, 4.163, 14.998], [9.079, 6.703, 20.221], [2.052, 2.454, 23.909], [5.43, 5.062, 14.821], [7.301, 8.85, 24.334], [0.299, 8.852, 24.334], [0.327, 7.817, 20.545], [1.993, 8.22, 18.665], [2.022, 6.736, 20.192], [2.051, 7.704, 23.91], [3.803, 8.849, 24.333], [0.302, 3.602, 24.336], [7.427, 8.727, 16.914], [7.302, 1.159, 24.283], [3.829, 9.951, 17.011], [3.801, 1.157, 24.278], [2.052, 3.926, 22.52], [9.052, 1.205, 22.326], [5.553, 7.702, 23.906], [9.051, 7.703, 23.906], [5.868, 2.527, 15.973], [1.689, 9.711, 14.999], [3.817, 4.505, 16.965], [8.935, 0.184, 18.701], [1.958, 5.258, 16.368], [2.039, 0.489, 16.531], [9.562, 1.109, 16.922], [1.594, 6.891, 15.422], [5.91, 0.417, 18.318], [5.48, 8.333, 18.81], [4.447, 3.678, 15.296], [2.049, 0.293, 18.725], [0.367, 4.555, 16.81], [5.222, 0.734, 16.415], [9.128, 8.15, 18.776], [6.327, 5.974, 13.02], [9.583, 8.547, 14.843], [3.606, 1.65, 15.813], [8.463, 0.569, 15.601], [7.647, 9.022, 15.164], [0.864, 8.294, 14.339], [6.926, 7.6, 14.368], [4.425, 6.023, 12.377], [8.975, 5.271, 18.761], [5.553, 2.956, 18.7], [5.996, -0.272, 15.109]]}, "run_times": ["melt and quench of 2 cells with the learned potential PET-MAD, 64 runs (170 atoms): 2,147 to 6,907 s each on 4 vCPUs (AMD EPYC, Intel Xeon).", "r²SCAN relaxation, 126 runs (170 atoms): 148 to 974 s each on 16 vCPUs (AMD EPYC, Intel Xeon).", "HSE06 single point, 4 runs (170 atoms): 543 to 800 s each on 16 vCPUs (AMD EPYC, Intel Xeon)."]}